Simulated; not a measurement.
{"material": "amorphous Ga₀.₉Sn₀.₁O₁.₅₅ on GaN", "family": "amorphous insulators on GaN and silicon carbide", "design": {"channel": "GaN", "host": "Ga", "guest": "Sn", "share": 0.1, "nitrogen": 0}, "what": "one periodic stack of amorphous Ga₀.₉Sn₀.₁O₁.₅₅ and GaN(0001), with two interfaces", "formula": "Ga166Sn5H18N120O88", "method": "Quenched from the melt with the learned potential PET-MAD, and partly relaxed in r²SCAN with the channel's inner planes held. The barriers use this stack's line-up, HSE06 edges for the channel, and dielectric-dependent PBE0 edges for the vibrating glass. The channel is two mirrored halves, whose backs are capped with hydrogen and face each other across a gap.", "check_against_measurements": {"summary": "Barriers for holes were compared with 18 photoemission values from three groups, mostly of simple oxides on GaN. A change of insulator within one group's values was 0.63 eV off, against 1.03 eV for predicting no change, but among the metal oxides alone it was hardly better than predicting no change. Barriers for electrons failed the same check (1.6 eV off, no better than no change), and oxynitrides, the interface's own dipole and the other properties are unchecked.", "properties": {"barrier for holes": {"bar": "missed, with an error in a change of 0.63 eV, where 0.5 was allowed and predicting no change gives 1.03", "least_change_taken_as_resolved": "0.65 eV"}}, "failed": {"barrier for electrons": "an error in a change of 1.63 eV, against a bar of 0.50 and 1.60 for predicting no change"}}, "known_limit": "Against 12 measured cases on GaN and SiC, ten of this method's conduction edges were within about 0.8 eV, as often high as low. MgO's was about 3 eV too low, and that of an oxide of Al and Ti 1.5 eV too high. So a change in the barrier for electrons between insulators was no better than predicting none.", "caveats": ["By our own rule, a cell is partly crystallised if its cations' strongest Bragg peak is over half a perfect crystal's. Glassy ones have 0.15 to 0.4 of it, and some lie between.", "The hybrid's gaps of these glasses can miss those of real films by about 2 eV either way. Silica's is 9.9 eV against a measured 8.9 (Afanas'ev and Stesmans, 2000), and MgO's barriers on GaN are 2.3 eV for holes and 0.1 for electrons, against a measured 1.2 and 2.8 (Supardan and colleagues, 2019)."], "against_photoemission": "This very pair wasn't compared. In the check's Ga₂O₃ on GaN, the insulator's conduction edge over the channel's valence edge is 0.38 eV below one group's measured value, and the barrier for holes is within 0.1 eV of one group's measured value. This design may miss by another amount.", "quench_ps": 14.7, "partly_crystallised": false, "strongest_bragg_peak_of_the_cations": 0.203, "barriers_ev": {"electrons": 0.042, "holes": 1.142}, "r2scan_gap_at_one_k_point_ev": 2.16, "largest_force_left_ev_angstrom": 0.113, "structure_from_learned_potential": {"lattice_angstrom": [[9.567, 5.524, 0.0], [-9.567, 5.524, 0.0], [0.0, 0.0, 46.63]], "sites_fractional": [["Ga", 0.9986, 0.4909, 0.6053], ["Ga", 0.1652, 0.8326, 0.6016], ["Ga", 0.0028, 0.9976, 0.601], ["Ga", 0.169, 0.3297, 0.6009], ["Ga", 0.3347, 0.6584, 0.6031], ["Ga", 0.3357, 0.162, 0.6014], ["Ga", 0.4987, 0.4915, 0.601], ["Ga", 0.6666, 0.8251, 0.5966], ["Ga", 0.4986, 0.9961, 0.6022], ["Ga", 0.6644, 0.3286, 0.5983], ["Ga", 0.8363, 0.6643, 0.6019], ["Ga", 0.835, 0.1594, 0.5993], ["N", 0.1658, 0.6608, 0.591], ["N", 0.334, 0.9944, 0.5871], ["N", 0.1684, 0.1632, 0.5877], ["N", 0.3334, 0.4956, 0.5873], ["N", 0.5, 0.8278, 0.5886], ["N", 0.499, 0.328, 0.5859], ["N", 0.6653, 0.6592, 0.5876], ["N", 0.833, 0.9921, 0.5871], ["N", 0.667, 0.1591, 0.5874], ["N", 0.8373, 0.4966, 0.5884], ["N", 0.0004, 0.8321, 0.5867], ["N", 0.0013, 0.3299, 0.5877], ["Ga", 0.1659, 0.6654, 0.5474], ["Ga", 0.3333, 0.9995, 0.546], ["Ga", 0.1674, 0.1664, 0.546], ["Ga", 0.3334, 0.4996, 0.546], ["Ga", 0.4988, 0.8328, 0.5459], ["Ga", 0.4992, 0.3324, 0.5452], ["Ga", 0.6666, 0.6643, 0.5455], ["Ga", 0.8344, 0.9997, 0.545], ["Ga", 0.6661, 0.1652, 0.5457], ["Ga", 0.835, 0.5001, 0.5464], ["Ga", 0.0003, 0.8334, 0.5457], ["Ga", 0.0009, 0.3344, 0.5461], ["N", 0.0, 0.5, 0.5323], ["N", 0.1667, 0.8333, 0.5323], ["N", 0.0, 0.0, 0.5323], ["N", 0.1667, 0.3333, 0.5323], ["N", 0.3333, 0.6667, 0.5323], ["N", 0.3333, 0.1667, 0.5323], ["N", 0.5, 0.5, 0.5323], ["N", 0.6667, 0.8333, 0.5323], ["N", 0.5, 0.0, 0.5323], ["N", 0.6667, 0.3333, 0.5323], ["N", 0.8333, 0.6667, 0.5323], ["N", 0.8333, 0.1667, 0.5323], ["Ga", 0.0, 0.5, 0.4903], ["Ga", 0.1667, 0.8333, 0.4903], ["Ga", 0.0, 0.0, 0.4903], ["Ga", 0.1667, 0.3333, 0.4903], ["Ga", 0.3333, 0.6667, 0.4903], ["Ga", 0.3333, 0.1667, 0.4903], ["Ga", 0.5, 0.5, 0.4903], ["Ga", 0.6667, 0.8333, 0.4903], ["Ga", 0.5, 0.0, 0.4903], ["Ga", 0.6667, 0.3333, 0.4903], ["Ga", 0.8333, 0.6667, 0.4903], ["Ga", 0.8333, 0.1667, 0.4903], ["N", 0.1667, 0.6667, 0.4766], ["N", 0.3333, 1.0, 0.4766], ["N", 0.1667, 0.1667, 0.4766], ["N", 0.3333, 0.5, 0.4766], ["N", 0.5, 0.8333, 0.4766], ["N", 0.5, 0.3333, 0.4766], ["N", 0.6667, 0.6667, 0.4766], ["N", 0.8333, 1.0, 0.4766], ["N", 0.6667, 0.1667, 0.4766], ["N", 0.8333, 0.5, 0.4766], ["N", 0.0, 0.8333, 0.4766], ["N", 1.0, 0.3333, 0.4766], ["Ga", 0.1667, 0.6667, 0.4346], ["Ga", 0.3333, 1.0, 0.4346], ["Ga", 0.1667, 0.1667, 0.4346], ["Ga", 0.3333, 0.5, 0.4346], ["Ga", 0.5, 0.8333, 0.4346], ["Ga", 0.5, 0.3333, 0.4346], ["Ga", 0.6667, 0.6667, 0.4346], ["Ga", 0.8333, 1.0, 0.4346], ["Ga", 0.6667, 0.1667, 0.4346], ["Ga", 0.8333, 0.5, 0.4346], ["Ga", 0.0, 0.8333, 0.4346], ["Ga", 1.0, 0.3333, 0.4346], ["N", 0.0, 0.5, 0.4209], ["N", 0.1667, 0.8333, 0.4209], ["N", 0.0, 0.0, 0.4209], ["N", 0.1667, 0.3333, 0.4209], ["N", 0.3333, 0.6667, 0.4209], ["N", 0.3333, 0.1667, 0.4209], ["N", 0.5, 0.5, 0.4209], ["N", 0.6667, 0.8333, 0.4209], ["N", 0.5, 0.0, 0.4209], ["N", 0.6667, 0.3333, 0.4209], ["N", 0.8333, 0.6667, 0.4209], ["N", 0.8333, 0.1667, 0.4209], ["Ga", 0.0, 0.5, 0.3789], ["Ga", 0.1667, 0.8333, 0.3789], ["Ga", 0.0, 0.0, 0.3789], ["Ga", 0.1667, 0.3333, 0.3789], ["Ga", 0.3333, 0.6667, 0.3789], ["Ga", 0.3333, 0.1667, 0.3789], ["Ga", 0.5, 0.5, 0.3789], ["Ga", 0.6667, 0.8333, 0.3789], ["Ga", 0.5, 0.0, 0.3789], ["Ga", 0.6667, 0.3333, 0.3789], ["Ga", 0.8333, 0.6667, 0.3789], ["Ga", 0.8333, 0.1667, 0.3789], ["N", 0.1667, 0.6667, 0.3652], ["N", 0.3333, 1.0, 0.3652], ["N", 0.1667, 0.1667, 0.3652], ["N", 0.3333, 0.5, 0.3652], ["N", 0.5, 0.8333, 0.3652], ["N", 0.5, 0.3333, 0.3652], ["N", 0.6667, 0.6667, 0.3652], ["N", 0.8333, 1.0, 0.3652], ["N", 0.6667, 0.1667, 0.3652], ["N", 0.8333, 0.5, 0.3652], ["N", 0.0, 0.8333, 0.3652], ["N", 1.0, 0.3333, 0.3652], ["H", 0.3333, 1.0, 0.3433], ["H", 0.1667, 0.1667, 0.3433], ["H", 0.3333, 0.5, 0.3433], ["H", 0.5, 0.8333, 0.3433], ["H", 0.6667, 0.6667, 0.3433], ["H", 0.6667, 0.1667, 0.3433], ["H", 0.8333, 0.5, 0.3433], ["H", 0.0, 0.8333, 0.3433], ["H", 1.0, 0.3333, 0.3433], ["Ga", 0.0013, 0.4981, 0.0009], ["Ga", 0.1647, 0.8287, 0.0005], ["Ga", 0.004, 0.0011, 0.0002], ["Ga", 0.1645, 0.3329, 0.0008], ["Ga", 0.3327, 0.6623, 0.0014], ["Ga", 0.3313, 0.1649, 0.9987], ["Ga", 0.5011, 0.4941, 0.9972], ["Ga", 0.6628, 0.8256, 0.9989], ["Ga", 0.4984, 0.9904, 0.9995], ["Ga", 0.6593, 0.3233, 0.9991], ["Ga", 0.8306, 0.6657, 1.0], ["Ga", 0.8347, 0.1651, 0.0025], ["N", 0.1666, 0.6649, 0.0149], ["N", 0.3334, 0.9978, 0.0122], ["N", 0.1671, 0.1667, 0.0143], ["N", 0.3361, 0.4961, 0.0129], ["N", 0.4999, 0.8283, 0.0146], ["N", 0.4978, 0.3296, 0.0134], ["N", 0.6626, 0.6603, 0.0136], ["N", 0.832, 0.9938, 0.0127], ["N", 0.6632, 0.1601, 0.0141], ["N", 0.8289, 0.4949, 0.0118], ["N", 0.9991, 0.8316, 0.014], ["N", 0.9994, 0.3323, 0.0155], ["Ga", 0.1669, 0.6667, 0.0561], ["Ga", 0.3338, 0.0002, 0.0549], ["Ga", 0.1671, 0.1668, 0.0556], ["Ga", 0.3345, 0.4994, 0.0551], ["Ga", 0.5005, 0.8331, 0.0558], ["Ga", 0.4997, 0.3334, 0.055], ["Ga", 0.6655, 0.6654, 0.0552], ["Ga", 0.833, 0.9983, 0.0552], ["Ga", 0.6657, 0.166, 0.0556], ["Ga", 0.8324, 0.4991, 0.0548], ["Ga", 0.9999, 0.8331, 0.0556], ["Ga", 0.0004, 0.3336, 0.0564], ["N", 0.0, 0.5, 0.0694], ["N", 0.1667, 0.8333, 0.0694], ["N", 0.0, 0.0, 0.0694], ["N", 0.1667, 0.3333, 0.0694], ["N", 0.3333, 0.6667, 0.0694], ["N", 0.3333, 0.1667, 0.0694], ["N", 0.5, 0.5, 0.0694], ["N", 0.6667, 0.8333, 0.0694], ["N", 0.5, 0.0, 0.0694], ["N", 0.6667, 0.3333, 0.0694], ["N", 0.8333, 0.6667, 0.0694], ["N", 0.8333, 0.1667, 0.0694], ["Ga", 0.0, 0.5, 0.1114], ["Ga", 0.1667, 0.8333, 0.1114], ["Ga", 0.0, 0.0, 0.1114], ["Ga", 0.1667, 0.3333, 0.1114], ["Ga", 0.3333, 0.6667, 0.1114], ["Ga", 0.3333, 0.1667, 0.1114], ["Ga", 0.5, 0.5, 0.1114], ["Ga", 0.6667, 0.8333, 0.1114], ["Ga", 0.5, 0.0, 0.1114], ["Ga", 0.6667, 0.3333, 0.1114], ["Ga", 0.8333, 0.6667, 0.1114], ["Ga", 0.8333, 0.1667, 0.1114], ["N", 0.1667, 0.6667, 0.1251], ["N", 0.3333, 1.0, 0.1251], ["N", 0.1667, 0.1667, 0.1251], ["N", 0.3333, 0.5, 0.1251], ["N", 0.5, 0.8333, 0.1251], ["N", 0.5, 0.3333, 0.1251], ["N", 0.6667, 0.6667, 0.1251], ["N", 0.8333, 1.0, 0.1251], ["N", 0.6667, 0.1667, 0.1251], ["N", 0.8333, 0.5, 0.1251], ["N", 0.0, 0.8333, 0.1251], ["N", 1.0, 0.3333, 0.1251], ["Ga", 0.1667, 0.6667, 0.1671], ["Ga", 0.3333, 1.0, 0.1671], ["Ga", 0.1667, 0.1667, 0.1671], ["Ga", 0.3333, 0.5, 0.1671], ["Ga", 0.5, 0.8333, 0.1671], ["Ga", 0.5, 0.3333, 0.1671], ["Ga", 0.6667, 0.6667, 0.1671], ["Ga", 0.8333, 1.0, 0.1671], ["Ga", 0.6667, 0.1667, 0.1671], ["Ga", 0.8333, 0.5, 0.1671], ["Ga", 0.0, 0.8333, 0.1671], ["Ga", 1.0, 0.3333, 0.1671], ["N", 0.0, 0.5, 0.1808], ["N", 0.1667, 0.8333, 0.1808], ["N", 0.0, 0.0, 0.1808], ["N", 0.1667, 0.3333, 0.1808], ["N", 0.3333, 0.6667, 0.1808], ["N", 0.3333, 0.1667, 0.1808], ["N", 0.5, 0.5, 0.1808], ["N", 0.6667, 0.8333, 0.1808], ["N", 0.5, 0.0, 0.1808], ["N", 0.6667, 0.3333, 0.1808], ["N", 0.8333, 0.6667, 0.1808], ["N", 0.8333, 0.1667, 0.1808], ["Ga", 0.0, 0.5, 0.2228], ["Ga", 0.1667, 0.8333, 0.2228], ["Ga", 0.0, 0.0, 0.2228], ["Ga", 0.1667, 0.3333, 0.2228], ["Ga", 0.3333, 0.6667, 0.2228], ["Ga", 0.3333, 0.1667, 0.2228], ["Ga", 0.5, 0.5, 0.2228], ["Ga", 0.6667, 0.8333, 0.2228], ["Ga", 0.5, 0.0, 0.2228], ["Ga", 0.6667, 0.3333, 0.2228], ["Ga", 0.8333, 0.6667, 0.2228], ["Ga", 0.8333, 0.1667, 0.2228], ["N", 0.1667, 0.6667, 0.2365], ["N", 0.3333, 1.0, 0.2365], ["N", 0.1667, 0.1667, 0.2365], ["N", 0.3333, 0.5, 0.2365], ["N", 0.5, 0.8333, 0.2365], ["N", 0.5, 0.3333, 0.2365], ["N", 0.6667, 0.6667, 0.2365], ["N", 0.8333, 1.0, 0.2365], ["N", 0.6667, 0.1667, 0.2365], ["N", 0.8333, 0.5, 0.2365], ["N", 0.0, 0.8333, 0.2365], ["N", 1.0, 0.3333, 0.2365], ["H", 0.3333, 1.0, 0.2584], ["H", 0.1667, 0.1667, 0.2584], ["H", 0.3333, 0.5, 0.2584], ["H", 0.5, 0.8333, 0.2584], ["H", 0.6667, 0.6667, 0.2584], ["H", 0.6667, 0.1667, 0.2584], ["H", 0.8333, 0.5, 0.2584], ["H", 0.0, 0.8333, 0.2584], ["H", 1.0, 0.3333, 0.2584], ["O", 0.6737, 0.2372, 0.7375], ["Ga", 0.9711, 0.852, 0.8859], ["O", 0.3365, 0.7847, 0.9151], ["O", 0.6541, 0.4263, 0.6885], ["O", 0.1912, 0.2877, 0.8518], ["O", 0.4897, 0.0108, 0.8545], ["Ga", 0.1656, 0.6792, 0.8108], ["Ga", 0.6323, 0.4466, 0.8792], ["O", 0.3818, 0.3664, 0.6865], ["Ga", 0.7313, 0.7994, 0.6976], ["O", 0.3392, 0.3398, 0.8034], ["O", 0.0103, 0.7488, 0.9113], ["O", 0.5243, 0.9271, 0.706], ["O", 0.2406, 0.526, 0.6918], ["O", 0.1385, 0.324, 0.9617], ["O", 0.2267, 0.7359, 0.8525], ["O", 0.9959, 0.012, 0.6411], ["O", 0.1282, 0.0943, 0.735], ["O", 0.5677, 0.7468, 0.8379], ["O", 0.9672, 0.5584, 0.828], ["O", 0.5974, 0.4499, 0.7804], ["O", 0.6897, 0.8249, 0.7798], ["O", 0.5599, 0.2804, 0.9024], ["Ga", 0.9398, 0.7083, 0.8263], ["O", 0.6258, 0.7854, 0.666], ["O", 0.6358, 0.6388, 0.7221], ["Ga", 0.179, 0.6729, 0.9435], ["O", 0.0482, 0.3312, 0.8061], ["Ga", 0.4032, 0.3978, 0.7663], ["Ga", 0.0081, 0.1695, 0.6581], ["O", 0.5136, 0.1858, 0.7899], ["Sn", 0.2933, 0.9373, 0.8447], ["O", 0.3738, 0.0174, 0.7386], ["O", 0.3035, 0.285, 0.9137], ["O", 0.8123, 0.4625, 0.8749], ["O", 0.8967, 0.9118, 0.9135], ["O", 0.28, 0.5888, 0.8068], ["Ga", 0.9874, 0.8434, 0.6562], ["O", 0.0856, 0.5602, 0.9097], ["O", 0.5246, 0.9711, 0.9601], ["Ga", 0.8015, 0.3876, 0.8347], ["Ga", 0.0398, 0.9077, 0.7212], ["O", 0.4747, 0.9687, 0.6411], ["Ga", 0.8451, 0.0454, 0.9041], ["O", 0.6316, 0.7885, 0.96], ["O", 0.606, 0.2628, 0.961], ["O", 0.0356, 0.3871, 0.7418], ["Ga", 0.7911, 0.2818, 0.6523], ["O", 0.4796, 0.4565, 0.6391], ["Ga", 0.5057, 0.3128, 0.6603], ["O", 0.4911, 0.4813, 0.8699], ["O", 0.2905, 0.8177, 0.6808], ["Ga", 0.3119, 0.8393, 0.7206], ["O", 0.4476, 0.3072, 0.7369], ["Ga", 0.6693, 0.3341, 0.7694], ["O", 0.1372, 0.8031, 0.9611], ["Ga", 0.8988, 0.5486, 0.9098], ["O", 0.247, 0.3708, 0.7455], ["Ga", 0.5349, 0.4559, 0.7103], ["O", 0.3603, 0.6393, 0.6419], ["Ga", 0.2327, 0.4113, 0.8195], ["O", 0.0673, 0.6022, 0.7751], ["Sn", 0.4549, 0.7455, 0.7818], ["O", 0.4851, 0.5919, 0.7685], ["Ga", 0.9805, 0.4093, 0.7778], ["O", 0.6242, 0.3769, 0.8388], ["O", 0.5315, 0.4837, 0.9571], ["O", 0.7982, 0.501, 0.7461], ["O", 0.9101, 0.7731, 0.75], ["O", 0.5592, 0.7163, 0.9104], ["Ga", 0.4839, 0.7965, 0.9391], ["O", 0.8399, 0.3624, 0.9236], ["Ga", 0.7383, 0.9749, 0.7539], ["Ga", 0.0566, 0.2191, 0.7343], ["O", 0.7552, 0.2369, 0.6891], ["O", 0.0332, 0.5047, 0.9623], ["O", 0.1238, 0.8318, 0.8161], ["Ga", 0.9259, 0.1425, 0.8035], ["Sn", 0.4665, 0.8196, 0.6677], ["O", 0.6969, 0.0904, 0.9104], ["Ga", 0.4818, 0.307, 0.938], ["O", 0.3218, 0.1882, 0.9597], ["O", 0.457, 0.1485, 0.6881], ["Ga", 0.332, 0.4645, 0.6607], ["O", 0.8047, 0.333, 0.7945], ["Ga", 0.1589, 0.192, 0.9412], ["O", 0.8609, 0.7653, 0.8554], ["Ga", 0.5126, 0.6616, 0.8729], ["Ga", 0.6636, 0.0398, 0.8497], ["Ga", 0.3097, 0.9925, 0.6634], ["O", 0.328, 0.7022, 0.7435], ["O", 0.9856, 0.0299, 0.8214], ["O", 0.3162, 0.1211, 0.8307], ["Ga", 0.6664, 0.1423, 0.9471], ["O", 0.7726, 0.231, 0.8565], ["Sn", 0.71, 0.6572, 0.7651], ["Ga", 0.3043, 0.3824, 0.8832], ["O", 0.8304, 0.7032, 0.9611], ["Ga", 0.9847, 0.3342, 0.9417], ["O", 0.0449, 0.0133, 0.9606], ["O", 0.9094, 0.1297, 0.7641], ["O", 0.9653, 0.5224, 0.7037], ["Ga", 0.9958, 0.8388, 0.945], ["O", 0.6537, 0.3078, 0.6373], ["O", 0.1529, 0.8692, 0.6396], ["O", 0.7716, 0.9723, 0.8677], ["Ga", 0.2295, 0.5177, 0.7328], ["O", 0.189, 0.0101, 0.6904], ["O", 0.8462, 0.6926, 0.6392], ["Ga", 0.3138, 0.1404, 0.7177], ["O", 0.0083, 0.2063, 0.9159], ["O", 0.3106, 0.5517, 0.8744], ["O", 0.7248, 0.5715, 0.9108], ["Ga", 0.4444, 0.0137, 0.7744], ["Ga", 0.9835, 0.6469, 0.7444], ["O", 0.8447, 0.1552, 0.639], ["O", 0.9102, 0.8254, 0.6914], ["O", 0.9712, 0.441, 0.6455], ["Ga", 0.4696, 0.285, 0.8166], ["Ga", 0.0514, 0.446, 0.6834], ["O", 0.3296, 0.671, 0.9623], ["O", 0.3559, 0.8521, 0.7983], ["Ga", 0.7791, 0.3967, 0.7111], ["O", 0.8, 0.7075, 0.8053], ["O", 0.1437, 0.9764, 0.8693], ["O", 0.7436, 0.0253, 0.815], ["Ga", 0.6618, 0.6561, 0.9376], ["O", 0.1279, 0.7978, 0.7278], ["O", 0.7944, 0.9541, 0.7195], ["O", 0.3589, 0.1575, 0.6398], ["Ga", 0.2365, 0.6606, 0.8863], ["Sn", 0.7718, 0.8556, 0.8284], ["O", 0.8359, 0.1856, 0.9635], ["O", 0.0244, 0.2534, 0.6929], ["Ga", 0.1484, 0.1053, 0.8428], ["Ga", 0.7233, 0.2631, 0.8931], ["O", 0.5642, 0.9489, 0.7641], ["Ga", 0.5834, 0.1129, 0.7079], ["O", 0.1662, 0.327, 0.6409]]}, "structure_after_r2scan": {"lattice_angstrom": [[9.567, 5.524, 0.0], [-9.567, 5.524, 0.0], [0.0, 0.0, 46.63]], "sites_fractional": [["Ga", 0.9987, 0.495, 0.6041], ["Ga", 0.1633, 0.8375, 0.6024], ["Ga", 0.0022, 0.0022, 0.6014], ["Ga", 0.1687, 0.3343, 0.6011], ["Ga", 0.3339, 0.6635, 0.6029], ["Ga", 0.335, 0.1662, 0.6015], ["Ga", 0.4984, 0.4958, 0.6009], ["Ga", 0.6667, 0.8289, 0.5965], ["Ga", 0.4966, 0.9988, 0.6029], ["Ga", 0.6632, 0.3327, 0.5991], ["Ga", 0.8348, 0.6688, 0.6023], ["Ga", 0.8341, 0.1637, 0.6], ["N", 0.1654, 0.6664, 0.5908], ["N", 0.3327, 0.9981, 0.5876], ["N", 0.168, 0.1675, 0.5879], ["N", 0.333, 0.5001, 0.5874], ["N", 0.5, 0.8321, 0.5887], ["N", 0.4985, 0.3317, 0.5862], ["N", 0.6645, 0.6626, 0.5873], ["N", 0.8326, 0.9968, 0.5874], ["N", 0.6655, 0.1627, 0.588], ["N", 0.836, 0.5009, 0.5886], ["N", 0.9993, 0.8361, 0.5869], ["N", 0.0008, 0.3324, 0.5875], ["Ga", 0.1659, 0.6666, 0.5474], ["Ga", 0.333, 0.9998, 0.5463], ["Ga", 0.1674, 0.167, 0.5462], ["Ga", 0.3332, 0.4999, 0.546], ["Ga", 0.4987, 0.8334, 0.546], ["Ga", 0.4993, 0.3328, 0.5453], ["Ga", 0.6666, 0.6648, 0.5454], ["Ga", 0.8345, 0.0004, 0.5452], ["Ga", 0.6659, 0.1656, 0.5461], ["Ga", 0.8347, 0.5008, 0.5466], ["Ga", 0.0002, 0.8339, 0.5459], ["Ga", 0.0008, 0.3343, 0.546], ["N", 0.0, 0.5, 0.5323], ["N", 0.1667, 0.8333, 0.5323], ["N", 0.0, 0.0, 0.5323], ["N", 0.1667, 0.3333, 0.5323], ["N", 0.3333, 0.6667, 0.5323], ["N", 0.3333, 0.1667, 0.5323], ["N", 0.5, 0.5, 0.5323], ["N", 0.6667, 0.8333, 0.5323], ["N", 0.5, 0.0, 0.5323], ["N", 0.6667, 0.3333, 0.5323], ["N", 0.8333, 0.6667, 0.5323], ["N", 0.8333, 0.1667, 0.5323], ["Ga", 0.0, 0.5, 0.4903], ["Ga", 0.1667, 0.8333, 0.4903], ["Ga", 0.0, 0.0, 0.4903], ["Ga", 0.1667, 0.3333, 0.4903], ["Ga", 0.3333, 0.6667, 0.4903], ["Ga", 0.3333, 0.1667, 0.4903], ["Ga", 0.5, 0.5, 0.4903], ["Ga", 0.6667, 0.8333, 0.4903], ["Ga", 0.5, 0.0, 0.4903], ["Ga", 0.6667, 0.3333, 0.4903], ["Ga", 0.8333, 0.6667, 0.4903], ["Ga", 0.8333, 0.1667, 0.4903], ["N", 0.1667, 0.6667, 0.4766], ["N", 0.3333, 1.0, 0.4766], ["N", 0.1667, 0.1667, 0.4766], ["N", 0.3333, 0.5, 0.4766], ["N", 0.5, 0.8333, 0.4766], ["N", 0.5, 0.3333, 0.4766], ["N", 0.6667, 0.6667, 0.4766], ["N", 0.8333, 1.0, 0.4766], ["N", 0.6667, 0.1667, 0.4766], ["N", 0.8333, 0.5, 0.4766], ["N", 0.0, 0.8333, 0.4766], ["N", 1.0, 0.3333, 0.4766], ["Ga", 0.1667, 0.6667, 0.4346], ["Ga", 0.3333, 1.0, 0.4346], ["Ga", 0.1667, 0.1667, 0.4346], ["Ga", 0.3333, 0.5, 0.4346], ["Ga", 0.5, 0.8333, 0.4346], ["Ga", 0.5, 0.3333, 0.4346], ["Ga", 0.6667, 0.6667, 0.4346], ["Ga", 0.8333, 1.0, 0.4346], ["Ga", 0.6667, 0.1667, 0.4346], ["Ga", 0.8333, 0.5, 0.4346], ["Ga", 0.0, 0.8333, 0.4346], ["Ga", 1.0, 0.3333, 0.4346], ["N", 0.0, 0.5, 0.4209], ["N", 0.1667, 0.8333, 0.4209], ["N", 0.0, 0.0, 0.4209], ["N", 0.1667, 0.3333, 0.4209], ["N", 0.3333, 0.6667, 0.4209], ["N", 0.3333, 0.1667, 0.4209], ["N", 0.5, 0.5, 0.4209], ["N", 0.6667, 0.8333, 0.4209], ["N", 0.5, 0.0, 0.4209], ["N", 0.6667, 0.3333, 0.4209], ["N", 0.8333, 0.6667, 0.4209], ["N", 0.8333, 0.1667, 0.4209], ["Ga", 0.0, 0.5, 0.3789], ["Ga", 0.1667, 0.8333, 0.3789], ["Ga", 0.0, 0.0, 0.3789], ["Ga", 0.1667, 0.3333, 0.3789], ["Ga", 0.3333, 0.6667, 0.3789], ["Ga", 0.3333, 0.1667, 0.3789], ["Ga", 0.5, 0.5, 0.3789], ["Ga", 0.6667, 0.8333, 0.3789], ["Ga", 0.5, 0.0, 0.3789], ["Ga", 0.6667, 0.3333, 0.3789], ["Ga", 0.8333, 0.6667, 0.3789], ["Ga", 0.8333, 0.1667, 0.3789], ["N", 0.1667, 0.6667, 0.3652], ["N", 0.3333, 1.0, 0.3652], ["N", 0.1667, 0.1667, 0.3652], ["N", 0.3333, 0.5, 0.3652], ["N", 0.5, 0.8333, 0.3652], ["N", 0.5, 0.3333, 0.3652], ["N", 0.6667, 0.6667, 0.3652], ["N", 0.8333, 1.0, 0.3652], ["N", 0.6667, 0.1667, 0.3652], ["N", 0.8333, 0.5, 0.3652], ["N", 0.0, 0.8333, 0.3652], ["N", 1.0, 0.3333, 0.3652], ["H", 0.3333, 1.0, 0.3433], ["H", 0.1667, 0.1667, 0.3433], ["H", 0.3333, 0.5, 0.3433], ["H", 0.5, 0.8333, 0.3433], ["H", 0.6667, 0.6667, 0.3433], ["H", 0.6667, 0.1667, 0.3433], ["H", 0.8333, 0.5, 0.3433], ["H", 0.0, 0.8333, 0.3433], ["H", 1.0, 0.3333, 0.3433], ["Ga", 0.0034, 0.5033, 0.0013], ["Ga", 0.1663, 0.8339, 0.0015], ["Ga", 0.0058, 0.0074, 0.0003], ["Ga", 0.1651, 0.3374, 0.0012], ["Ga", 0.3343, 0.6675, 0.0016], ["Ga", 0.3329, 0.1715, 0.9987], ["Ga", 0.5029, 0.5005, 0.9978], ["Ga", 0.6644, 0.8314, 0.9998], ["Ga", 0.5002, 0.9959, 0.0001], ["Ga", 0.6606, 0.3293, 0.9997], ["Ga", 0.8323, 0.6716, 0.0002], ["Ga", 0.8358, 0.1712, 0.0022], ["N", 0.1686, 0.6699, 0.0152], ["N", 0.3351, 0.0037, 0.0123], ["N", 0.1688, 0.1717, 0.0145], ["N", 0.3371, 0.501, 0.013], ["N", 0.501, 0.8333, 0.0149], ["N", 0.4991, 0.3352, 0.0137], ["N", 0.6647, 0.6657, 0.014], ["N", 0.8342, 0.0004, 0.0127], ["N", 0.6645, 0.1656, 0.0143], ["N", 0.8309, 0.5005, 0.0119], ["N", 0.0008, 0.8375, 0.0142], ["N", 0.0002, 0.3369, 0.0157], ["Ga", 0.1671, 0.6671, 0.0563], ["Ga", 0.3341, 0.0012, 0.055], ["Ga", 0.1673, 0.1674, 0.0558], ["Ga", 0.3347, 0.5, 0.0552], ["Ga", 0.5004, 0.8336, 0.056], ["Ga", 0.4996, 0.334, 0.0552], ["Ga", 0.6657, 0.666, 0.0554], ["Ga", 0.8333, 0.9994, 0.0552], ["Ga", 0.6659, 0.1665, 0.0558], ["Ga", 0.8326, 0.4998, 0.0549], ["Ga", 0.9999, 0.8339, 0.0558], ["Ga", 0.0004, 0.334, 0.0565], ["N", 0.0, 0.5, 0.0694], ["N", 0.1667, 0.8333, 0.0694], ["N", 0.0, 0.0, 0.0694], ["N", 0.1667, 0.3333, 0.0694], ["N", 0.3333, 0.6667, 0.0694], ["N", 0.3333, 0.1667, 0.0694], ["N", 0.5, 0.5, 0.0694], ["N", 0.6667, 0.8333, 0.0694], ["N", 0.5, 0.0, 0.0694], ["N", 0.6667, 0.3333, 0.0694], ["N", 0.8333, 0.6667, 0.0694], ["N", 0.8333, 0.1667, 0.0694], ["Ga", 0.0, 0.5, 0.1114], ["Ga", 0.1667, 0.8333, 0.1114], ["Ga", 0.0, 0.0, 0.1114], ["Ga", 0.1667, 0.3333, 0.1114], ["Ga", 0.3333, 0.6667, 0.1114], ["Ga", 0.3333, 0.1667, 0.1114], ["Ga", 0.5, 0.5, 0.1114], ["Ga", 0.6667, 0.8333, 0.1114], ["Ga", 0.5, 0.0, 0.1114], ["Ga", 0.6667, 0.3333, 0.1114], ["Ga", 0.8333, 0.6667, 0.1114], ["Ga", 0.8333, 0.1667, 0.1114], ["N", 0.1667, 0.6667, 0.1251], ["N", 0.3333, 1.0, 0.1251], ["N", 0.1667, 0.1667, 0.1251], ["N", 0.3333, 0.5, 0.1251], ["N", 0.5, 0.8333, 0.1251], ["N", 0.5, 0.3333, 0.1251], ["N", 0.6667, 0.6667, 0.1251], ["N", 0.8333, 1.0, 0.1251], ["N", 0.6667, 0.1667, 0.1251], ["N", 0.8333, 0.5, 0.1251], ["N", 0.0, 0.8333, 0.1251], ["N", 1.0, 0.3333, 0.1251], ["Ga", 0.1667, 0.6667, 0.1671], ["Ga", 0.3333, 1.0, 0.1671], ["Ga", 0.1667, 0.1667, 0.1671], ["Ga", 0.3333, 0.5, 0.1671], ["Ga", 0.5, 0.8333, 0.1671], ["Ga", 0.5, 0.3333, 0.1671], ["Ga", 0.6667, 0.6667, 0.1671], ["Ga", 0.8333, 1.0, 0.1671], ["Ga", 0.6667, 0.1667, 0.1671], ["Ga", 0.8333, 0.5, 0.1671], ["Ga", 0.0, 0.8333, 0.1671], ["Ga", 1.0, 0.3333, 0.1671], ["N", 0.0, 0.5, 0.1808], ["N", 0.1667, 0.8333, 0.1808], ["N", 0.0, 0.0, 0.1808], ["N", 0.1667, 0.3333, 0.1808], ["N", 0.3333, 0.6667, 0.1808], ["N", 0.3333, 0.1667, 0.1808], ["N", 0.5, 0.5, 0.1808], ["N", 0.6667, 0.8333, 0.1808], ["N", 0.5, 0.0, 0.1808], ["N", 0.6667, 0.3333, 0.1808], ["N", 0.8333, 0.6667, 0.1808], ["N", 0.8333, 0.1667, 0.1808], ["Ga", 0.0, 0.5, 0.2228], ["Ga", 0.1667, 0.8333, 0.2228], ["Ga", 0.0, 0.0, 0.2228], ["Ga", 0.1667, 0.3333, 0.2228], ["Ga", 0.3333, 0.6667, 0.2228], ["Ga", 0.3333, 0.1667, 0.2228], ["Ga", 0.5, 0.5, 0.2228], ["Ga", 0.6667, 0.8333, 0.2228], ["Ga", 0.5, 0.0, 0.2228], ["Ga", 0.6667, 0.3333, 0.2228], ["Ga", 0.8333, 0.6667, 0.2228], ["Ga", 0.8333, 0.1667, 0.2228], ["N", 0.1667, 0.6667, 0.2365], ["N", 0.3333, 1.0, 0.2365], ["N", 0.1667, 0.1667, 0.2365], ["N", 0.3333, 0.5, 0.2365], ["N", 0.5, 0.8333, 0.2365], ["N", 0.5, 0.3333, 0.2365], ["N", 0.6667, 0.6667, 0.2365], ["N", 0.8333, 1.0, 0.2365], ["N", 0.6667, 0.1667, 0.2365], ["N", 0.8333, 0.5, 0.2365], ["N", 0.0, 0.8333, 0.2365], ["N", 1.0, 0.3333, 0.2365], ["H", 0.3333, 1.0, 0.2584], ["H", 0.1667, 0.1667, 0.2584], ["H", 0.3333, 0.5, 0.2584], ["H", 0.5, 0.8333, 0.2584], ["H", 0.6667, 0.6667, 0.2584], ["H", 0.6667, 0.1667, 0.2584], ["H", 0.8333, 0.5, 0.2584], ["H", 0.0, 0.8333, 0.2584], ["H", 1.0, 0.3333, 0.2584], ["O", 0.6639, 0.2521, 0.7379], ["Ga", 0.971, 0.8858, 0.8872], ["O", 0.3404, 0.8056, 0.9165], ["O", 0.6519, 0.4375, 0.6899], ["O", 0.1888, 0.3159, 0.852], ["O", 0.4856, 0.0414, 0.8555], ["Ga", 0.1553, 0.7022, 0.8136], ["Ga", 0.6303, 0.472, 0.88], ["O", 0.3811, 0.3815, 0.687], ["Ga", 0.7184, 0.8136, 0.6996], ["O", 0.3427, 0.374, 0.8038], ["O", 0.0111, 0.7779, 0.9109], ["O", 0.509, 0.9422, 0.707], ["O", 0.2455, 0.5479, 0.692], ["O", 0.1335, 0.3287, 0.9626], ["O", 0.2236, 0.7668, 0.8536], ["O", 0.9942, 0.0237, 0.6414], ["O", 0.1182, 0.1154, 0.7352], ["O", 0.5637, 0.7732, 0.8392], ["O", 0.9607, 0.589, 0.8296], ["O", 0.6013, 0.4822, 0.7779], ["O", 0.6797, 0.8556, 0.7815], ["O", 0.5614, 0.3062, 0.9031], ["Ga", 0.9327, 0.7391, 0.8278], ["O", 0.5998, 0.7826, 0.6698], ["O", 0.6294, 0.6525, 0.7239], ["Ga", 0.1835, 0.6855, 0.9441], ["O", 0.0473, 0.3608, 0.8055], ["Ga", 0.3996, 0.4256, 0.7662], ["Ga", 0.0094, 0.1824, 0.6584], ["O", 0.5119, 0.2173, 0.7902], ["Sn", 0.2913, 0.9666, 0.8437], ["O", 0.354, 0.0353, 0.7402], ["O", 0.3008, 0.3039, 0.9137], ["O", 0.8104, 0.4883, 0.8754], ["O", 0.8904, 0.9411, 0.9137], ["O", 0.2768, 0.6199, 0.8091], ["Ga", 0.9776, 0.8535, 0.657], ["O", 0.0864, 0.5898, 0.9097], ["O", 0.5278, 0.9822, 0.9607], ["Ga", 0.798, 0.4154, 0.8352], ["Ga", 0.0298, 0.9293, 0.7214], ["O", 0.4643, 0.9717, 0.6417], ["Ga", 0.8444, 0.0738, 0.9035], ["O", 0.6332, 0.8003, 0.9611], ["O", 0.606, 0.2752, 0.9613], ["O", 0.0285, 0.4122, 0.7414], ["Ga", 0.793, 0.2938, 0.6529], ["O", 0.4809, 0.4675, 0.6392], ["Ga", 0.505, 0.325, 0.661], ["O", 0.4869, 0.5036, 0.8713], ["O", 0.2748, 0.831, 0.6823], ["Ga", 0.2986, 0.86, 0.7221], ["O", 0.4366, 0.3252, 0.738], ["Ga", 0.6691, 0.3595, 0.769], ["O", 0.1396, 0.8119, 0.962], ["Ga", 0.9017, 0.5757, 0.9096], ["O", 0.2397, 0.396, 0.7466], ["Ga", 0.5342, 0.4705, 0.7112], ["O", 0.3506, 0.6472, 0.6421], ["Ga", 0.23, 0.4391, 0.8197], ["O", 0.0664, 0.6303, 0.7776], ["Sn", 0.4431, 0.7732, 0.7832], ["O", 0.4766, 0.6204, 0.7703], ["Ga", 0.9737, 0.4364, 0.7773], ["O", 0.6213, 0.4056, 0.8391], ["O", 0.5359, 0.4988, 0.9577], ["O", 0.8177, 0.5111, 0.7462], ["O", 0.8961, 0.7961, 0.7522], ["O", 0.5607, 0.7361, 0.9111], ["Ga", 0.4872, 0.8112, 0.9396], ["O", 0.8444, 0.3903, 0.9242], ["Ga", 0.7279, 0.0035, 0.7549], ["Ga", 0.0512, 0.2437, 0.7346], ["O", 0.7505, 0.246, 0.6895], ["O", 0.0411, 0.5163, 0.9629], ["O", 0.116, 0.8579, 0.8169], ["Ga", 0.9219, 0.1725, 0.8036], ["Sn", 0.4459, 0.8239, 0.6696], ["O", 0.6957, 0.116, 0.9103], ["Ga", 0.4851, 0.3245, 0.9387], ["O", 0.3248, 0.2047, 0.9599], ["O", 0.4477, 0.1624, 0.689], ["Ga", 0.3357, 0.4793, 0.6605], ["O", 0.8014, 0.36, 0.7955], ["Ga", 0.1618, 0.206, 0.9412], ["O", 0.8581, 0.7984, 0.8568], ["Ga", 0.5095, 0.6839, 0.8737], ["Ga", 0.6593, 0.0715, 0.8498], ["Ga", 0.2991, 0.0062, 0.6641], ["O", 0.316, 0.7241, 0.7449], ["O", 0.9812, 0.06, 0.8216], ["O", 0.3106, 0.1487, 0.83], ["Ga", 0.6633, 0.1544, 0.9475], ["O", 0.7716, 0.26, 0.857], ["Sn", 0.6967, 0.6897, 0.7673], ["Ga", 0.299, 0.4058, 0.8841], ["O", 0.8348, 0.7172, 0.9617], ["Ga", 0.9829, 0.3491, 0.9418], ["O", 0.0501, 0.0251, 0.9606], ["O", 0.9025, 0.1559, 0.7641], ["O", 0.9635, 0.5343, 0.6977], ["Ga", 0.0032, 0.8509, 0.9464], ["O", 0.6531, 0.3177, 0.6382], ["O", 0.1445, 0.8798, 0.64], ["O", 0.7671, 0.0026, 0.8674], ["Ga", 0.2212, 0.5412, 0.7326], ["O", 0.1794, 0.0281, 0.6908], ["O", 0.8353, 0.7074, 0.6393], ["Ga", 0.3046, 0.1604, 0.718], ["O", 0.0089, 0.2332, 0.9148], ["O", 0.3081, 0.5771, 0.8756], ["O", 0.728, 0.5977, 0.9109], ["Ga", 0.437, 0.0442, 0.7749], ["Ga", 0.9767, 0.6815, 0.7503], ["O", 0.8434, 0.1638, 0.6398], ["O", 0.8988, 0.8447, 0.692], ["O", 0.9727, 0.4474, 0.6435], ["Ga", 0.4663, 0.3127, 0.8172], ["Ga", 0.0583, 0.4634, 0.6809], ["O", 0.3336, 0.6824, 0.9626], ["O", 0.3513, 0.8869, 0.8004], ["Ga", 0.7883, 0.414, 0.7108], ["O", 0.7914, 0.7372, 0.8069], ["O", 0.1422, 0.0071, 0.8697], ["O", 0.7397, 0.0569, 0.8153], ["Ga", 0.665, 0.6748, 0.9385], ["O", 0.111, 0.8142, 0.7284], ["O", 0.7804, 0.9677, 0.7214], ["O", 0.3566, 0.1694, 0.6402], ["Ga", 0.2389, 0.691, 0.8868], ["Sn", 0.7676, 0.8876, 0.83], ["O", 0.8342, 0.2008, 0.9635], ["O", 0.0253, 0.2713, 0.6928], ["Ga", 0.1438, 0.133, 0.843], ["Ga", 0.7259, 0.2916, 0.8941], ["O", 0.5519, 0.9736, 0.7646], ["Ga", 0.5786, 0.1304, 0.7078], ["O", 0.1682, 0.3381, 0.6413]]}, "definitions": "The barrier for holes is the channel's valence edge less the insulator's, and that for electrons is the insulator's conduction edge less the channel's. By our own rule, the glass's valence edge passes over one filled level for every 20 anions, which in oxides usually puts it 0.2 to 0.7 eV under the highest, and with nitrogen can put it further. Its conduction edge passes over up to as many empty levels that are spread over fewer than ten atoms.", "run_times": ["r²SCAN and HSE06 on the channel's crystal (4 atoms): 11 s on 16 vCPUs (Intel Xeon).", "melt, quench and vibrations of the glass with PET-MAD, 6 runs (125 atoms): 1,411 to 2,891 s each on 4 vCPUs (AMD EPYC, Intel Xeon).", "r²SCAN relaxation of the glass in the DFT code, 6 runs (125 atoms): 175 to 700 s each on 16 vCPUs (Intel Xeon).", "levels of the glass in the DFT code, once with HSE06 and twice with dielectric-dependent PBE0, 6 runs (125 atoms): 685 to 1,066 s each on 16 vCPUs (Intel Xeon).", "melt and quench of the insulator on the channel with PET-MAD, 10 runs (307 atoms): 1,466 to 2,590 s each on 16 vCPUs (AMD EPYC).", "r²SCAN relaxation of the stack in the DFT code, 10 runs (397 atoms): 302 to 937 s each on 16 vCPUs (AMD EPYC, Intel Xeon)."]}